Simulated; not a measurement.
{"formula": "NbVRh2", "space_group": "P4/mmm", "property": "relaxed structure and formation energy", "method": {"name": "r²SCAN", "program": "dft", "known_error": "On magnetic metals in our tests, it missed measured formation enthalpies by 0.08 eV per atom and volumes by 2% on average. Its competing phases and elements may have used any of our builds. Put on one zero, their energies agreed within 0.13 meV per atom in nine of ten, but about one magnetic run in fifty ended in another state."}, "notes": ["A learned potential took the relaxation's first steps, and DFT finished it. No distortion of lower symmetry was looked for, except any that an order of spins or orbitals brings, so the crystal may be unstable against one.", "The hull is built from a list of measured and predicted phases of these elements, in the same method. Most of those were relaxed by a learned potential and then loosely by DFT, which in a few left the potential's cell as it was.", "In our tests the cohesive energies of 22 transition metals missed by 0.4 eV per atom on average, and a compound carries its elements' errors in proportion.", "The states at the Fermi level are averaged over about 0.1 eV.", "The formation energy is relative to bcc Nb, bcc V and fcc Rh.", "Our list of phases has no other structure of this formula, so none was compared.", "r²SCAN can give a metal moments that are too large, or that the real one lacks, and can choose the wrong order."], "caution": "Some of these results are doubtful; see the notes after them.", "values": {"formation_energy_eV_per_atom": -0.443, "energy_above_hull_meV_per_atom": 23, "cohesive_energy_eV_per_atom": 5.94, "band_gap_eV": 0.0, "states_at_fermi_level_per_eV_per_atom": 0.76, "unenhanced_sommerfeld_coefficient_mJ_per_K2_per_mol_of_atoms": 1.78, "density_g_per_cm3": 9.86, "volume_Å3_per_atom": 14.73, "magnetic_order": "antiferromagnetic", "kind_of_order_is_decided_in_this_method": true, "net_moment_μB_per_formula_unit": 0.0, "dimensions_of_bonding": 3, "is_polar": false, "nearest_neighbours_Å": {"Nb–Rh": 2.73, "V–Rh": 2.73}, "neighbours": {"Nb": "8 Rh at 2.73 Å and 4 V at 2.81 Å [cuboctahedron]", "V": "8 Rh at 2.73 Å and 4 Nb at 2.81 Å [cuboctahedron]", "Rh": "4 Nb at 2.73 Å, 4 V at 2.73 Å and 4 Rh at 2.81 Å [cuboctahedron]"}, "shortest_distances_of_other_pairs_Å": {"Nb–Nb": 3.73, "V–V": 3.73}, "lowest_mixture_of_other_formulas": [{"formula": "NbRh3", "space_group": "P6_3/mmc", "share_of_atoms": 0.333, "formation_energy_eV_per_atom": -0.582, "structure_is_from": "the Materials Project"}, {"formula": "NbRh", "space_group": "P4/mmm", "share_of_atoms": 0.333, "formation_energy_eV_per_atom": -0.452, "structure_is_from": "the Materials Project"}, {"formula": "V3Rh", "space_group": "Pm-3n", "share_of_atoms": 0.333, "formation_energy_eV_per_atom": -0.365, "structure_is_from": "the Materials Project"}], "energy_above_that_mixture_meV_per_atom": 23}, "structure": {"cell": {"a": 3.973, "c": 3.733}, "sites": [["Nb", "1a", 0, 0, 0], ["V", "1c", 0.5, 0.5, 0], ["Rh", "2e", 0, 0.5, 0.5]], "relaxed_in": "r²SCAN", "before_relaxation": {"source": "a calculated one from the Alexandria database", "space_group": "P4/mmm", "cell": {"a": 3.967, "c": 3.79}, "sites": [["Nb", "1a", 0, 0, 0], ["V", "1c", 0.5, 0.5, 0], ["Rh", "2e", 0, 0.5, 0.5]]}}, "notes_on_the_results": {"notes": ["In its magnetic order, a distortion strains the crystal by up to 0.6%, which is averaged out in the structure that is given."]}, "run_times": {"relaxation_and_ground_state": ["The learned potential PET-OMat, first guess at the structure, which DFT may not use (4 atoms): 6 s on 4 vCPUs (AMD EPYC).", "r²SCAN single point, 12 runs: from 6 s (4 atoms, 150 k-points, spin-polarised) to 21 s (8 atoms, 384 k-points, spin-polarised, light settings) on 4 vCPUs (Intel Xeon), summing to 2.5 min.", "r²SCAN single point (8 atoms, 800 k-points, spin-polarised): 11 s on 16 vCPUs (AMD EPYC).", "r²SCAN relaxation (4 atoms, 640 k-points, spin-polarised, 4 steps): 14 s on 4 vCPUs (Intel Xeon).", "r²SCAN relaxation, 3 runs (spin-polarised): from 11 s (4 atoms, 3,528 k-points, 5 steps) to 25 s (8 atoms, 800 k-points, 4 steps) on 16 vCPUs, summing to 49 s.", "r²SCAN single point with band energies (8 atoms, 800 k-points, bands at 283 k-points, spin-polarised): 23 s on 16 vCPUs (Intel Xeon).", "Together these used 33 vCPU-minutes."]}}